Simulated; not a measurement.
{"formula": "TaFeAl", "space_group": "Imma", "property": "plasma frequency and Fermi velocity", "method": {"name": "r²SCAN", "program": "The DFT code and BoltzTraP2 26.3.1", "known_error": "In our tests on 28 metals, its plasma frequencies missed the measured ones by 13% in the median and were mostly too high, most of all in the magnets Fe and FeSn, at 1.7 and 2.6 times the measured."}, "notes": ["BoltzTraP2 interpolated the bands from 5023 irreducible k-points. The sums over the Fermi surface are at 300 K, without spin–orbit coupling. The plasma frequency is Drude's, unscreened. All electrons are taken to have one mean free path λ, which isn't calculated. Correlations that make electrons heavier are left out.", "These are the figures of the magnetic order that is given, and can change much with that order.", "The remaining notes are on the crystal's structure and ground state.", "r²SCAN puts the magnetic metals Cr, Fe and Co too low in energy beside many of their compounds, so one that has been made can seem unstable, most of all where that element is among its competing phases.", "r²SCAN can give a metal moments that are too large, or that the real one lacks, and can choose the wrong order."], "caution": "The crystal's structure or ground state is in some doubt; see the notes after the results.", "values": {"plasma_frequency_eV": 1.9, "rms_fermi_velocity_1e5_m_per_s": 2.11, "resistivity_times_mean_free_path_1e-16_ohm_m2": 31.7, "lowest_plasma_frequency_eV": 1.79, "highest_plasma_frequency_eV": 2.09, "resistivity_times_mean_free_path_along_best_axis_1e-16_ohm_m2": 27.2, "resistivity_times_mean_free_path_along_worst_axis_1e-16_ohm_m2": 36.2}, "structure": {"cell": {"a": 4.888, "b": 5.021, "c": 6.99}, "sites": [["Ta", "4e", 0, 0.25, 0.6265], ["Fe", "4c", 0.25, 0.25, 0.25], ["Al", "4a", 0, 0, 0]], "relaxed_in": "r²SCAN", "starting_structure": "a calculated one from the Alexandria database"}, "ground_state": {"method": "r²SCAN", "program": "dft", "energy_above_hull_meV_per_atom": 1, "magnetic_order": "antiferromagnetic"}, "notes_on_the_results": {"notes": ["The plasma frequency is 2.09 eV along c, 1.81 along a and 1.79 along b, with a root mean square of 1.90. On their own k-mesh, these sums have 0.44 states per eV and atom at the Fermi level.", "The resistivity times λ is 27.2 × 10⁻¹⁶ Ω m² along c, 33.2 along a and 36.2 along b, with a harmonic mean of 31.7.", "The remaining notes are on the crystal's structure and ground state.", "In its magnetic order, a distortion shifts atoms by up to 0.01 Å, which is averaged out in the structure that is given."]}, "run_times": {"this_property": ["r²SCAN single point with band energies, 30 runs (24 atoms, 256 k-points, spin-polarised): from 38 s (bands at 48 k-points) to 2.4 min (bands at 320 k-points) on 16 vCPUs (AMD EPYC), summing to 46 min.", "BoltzTraP2, band interpolation and Boltzmann transport, 5 runs (24 atoms, 24 bands): from 4 s (48 irreducible k-points) to 29 s (1,862 irreducible k-points) on 4 vCPUs (AMD EPYC), summing to 52 s.", "BoltzTraP2, band interpolation and Boltzmann transport (24 atoms, 24 bands, 5,023 irreducible k-points): 2.8 min on 32 vCPUs (AMD EPYC).", "Together these used 14 vCPU-hours."]}}